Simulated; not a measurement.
{"formula": "Nd3UO6Cl3", "space_group": "P6_3/m", "property": "elastic stiffness", "method": {"name": "r²SCAN, from the stresses under strains of about 1% with the atoms relaxed, at 0 K", "program": "our DFT code", "known_error": "In our tests of r²SCAN on semiconductors and insulators without moments, the bulk modulus was typically 6% from the measured one (167 crystals), and the shear modulus 4%, mostly too high (57)."}, "notes": ["The constants are the independent ones, in Voigt's notation, with x along a and y in the plane of a and b.", "The first three moduli are a polycrystal's, as Hill's means of Reuss's and Voigt's bounds, and they give the sound speeds and the Debye temperature. The hydrostatic bulk modulus is a single crystal's, in the limit of zero pressure. The minimum conductivity is Cahill's estimate of what vibrations alone would carry in the same solid fully disordered, at high temperature, and isn't the crystal's.", "An elastically stable crystal can still have unstable vibrations.", "With 4f held in the core, any softening from those electrons' order or their response to a strain is left out. In our tests on 19 such crystals of trivalent lanthanides, eight of them elements, the bulk modulus was typically 4% from the measured one.", "The values leave out spin–orbit coupling.", "The remaining notes are on the crystal's structure and ground state.", "Nd is calculated as trivalent, with its 4f electrons held in the core, so their moment and levels are left out. Its PAW file is pslibrary's, regenerated with an added f projector that was set by agreement with VASP.", "Where empty 5f levels set the gap, that in r²SCAN can be far narrower than a hybrid functional's, and we haven't tested it against measurement.", "With spin–orbit coupling a gap in r²SCAN is usually too narrow, so it needn't be nearer the real one than the gap without.", "The ground state's values with spin–orbit coupling are our DFT code's without it, plus the changes that VASP finds in r²SCAN, since our DFT code can't add it with our PAW files that hold 4f electrons in the core."], "caution": "The crystal's structure or ground state is in some doubt; see the notes after the results.", "structure": {"cell": {"a": 9.412, "c": 5.552}, "sites": [["Nd", "6h", 0.4047, 0.0905, 0.25], ["U", "2c", "1/3", "2/3", 0.25], ["O", "12i", 0.151, 0.5164, 0.006], ["Cl", "6h", 0.0587, 0.8104, 0.25]], "relaxed_in": "r²SCAN", "starting_structure": "a calculated one from the Materials Project"}, "values": {"bulk_modulus_GPa": 91.1, "shear_modulus_GPa": 45.7, "young_modulus_GPa": 117, "poisson_ratio": 0.29, "elastically_stable": true, "elastic_constants_GPa": {"C11": 141, "C12": 63.5, "C13": 52.5, "C33": 209, "C44": 43.9}, "density_g_per_cm3": 6.81, "hydrostatic_bulk_modulus_GPa": 90.2, "bulk_modulus_bounds_GPa": [90.2, 92.0], "shear_modulus_bounds_GPa": [44.6, 46.8], "universal_anisotropy_index": 0.27, "bulk_over_shear_modulus": 1.99, "young_moduli_along_x_y_z_GPa": [108, 108, 182], "linear_compressibilities_along_x_y_z_per_TPa": [4.21, 4.21, 2.66], "longitudinal_sound_speed_km_per_s": 4.73, "transverse_sound_speed_km_per_s": 2.59, "mean_sound_speed_km_per_s": 2.89, "debye_temperature_K": 339, "minimum_lattice_thermal_conductivity_W_per_m_K": 0.85}, "ground_state": {"method": "r²SCAN", "program": "our DFT code", "energy_above_hull_meV_per_atom": 0, "magnetic_order_without_4f_moments": "none"}, "notes_on_the_results": {"notes": ["The remaining notes are on the crystal's structure and ground state.", "The ground state's band edges weren't searched for again with spin–orbit coupling, so its gap with that may be too wide."]}, "run_times": {"this_property": ["Our DFT code, r²SCAN relaxation in a fixed cell for the elastic constants, 5 runs (26 atoms, 54 k-points): from 15 s (4 steps) to 40 s (5 steps) on 16 vCPUs (AMD EPYC), summing to 2.2 min."]}}